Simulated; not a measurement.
{"formula": "CaSnO3", "space_group": "R-3", "property": "Seebeck coefficient against doping and temperature", "of": {"carriers": "electrons"}, "method": {"name": "Boltzmann equation at a constant relaxation time, on r²SCAN's bands with spin–orbit coupling", "program": "The DFT code and BoltzTraP2 26.3.1"}, "notes": ["BoltzTraP2 interpolated the bands from 299 k-points that symmetry leaves distinct, and misses further points near the edges by about 3 meV.", "Each mass is that of one parabolic band with as many electrons and the same conductivity or Seebeck coefficient.", "The values without an axis are for grains of all orientations side by side.", "While one sign of carrier conducts, the coefficient depends on how the relaxation time changes with energy, and not on its length. The second set of values has scattering in proportion to the density of states, which in doped crystals missed measurements by more, nearly always falling short, and sometimes had the wrong sign.", "The highest power factor is sought among the dopings of 10¹⁷ to 10²¹ per cm³ that give the coefficient the carriers' own sign, and leave the Fermi level within 0.5 eV of the gap.", "Doping only moves the Fermi level in the static crystal's bands, which is crude at 10²¹ per cm³. Phonon drag and polarons are left out, and whether the crystal can be so doped or so heated isn't calculated.", "The remaining notes are on the crystal's structure and ground state.", "A real form can lie above another if it is made at high pressure or temperature. DFT can also misrank two forms, as r²SCAN puts rutile above anatase, and hcp Co above bcc.", "The gap in r²SCAN is typically 20 to 30% too narrow, by our tests."], "caution": "Some of these results are doubtful; see the notes after them.", "structure": {"cell": {"a": 5.502, "c": 15.3}, "sites": [["Ca", "6c", 0, 0, 0.1376], ["Sn", "6c", 0, 0, 0.3456], ["O", "18f", 0.0195, 0.3885, 0.924]], "relaxed_in": "r²SCAN", "starting_structure": "a measured one from the Crystallography Open Database"}, "values": {"net_doping_per_cm3": [1e+18, 1e+19, 1e+20, 1e+21], "seebeck_coefficient_microvolt_per_K": {"300 K": [-373, -186, -55, null], "600 K": [-464, -270, -104, null], "900 K": [-518, -322, -144, null]}, "seebeck_coefficient_with_scattering_by_density_of_states_microvolt_per_K": {"300 K": [-324, -144, -33, null], "600 K": [-413, -221, -67, null], "900 K": [-465, -270, -99, null]}, "seebeck_coefficient_by_axis_microvolt_per_K": {"a": {"300 K": [-374, -186, -56, null], "600 K": [-464, -270, -105, null], "900 K": [-518, -322, -144, null]}, "c": {"300 K": [-373, -186, -55, null], "600 K": [-463, -269, -103, null], "900 K": [-517, -321, -142, null]}}, "conductivity_over_relaxation_time_1e18_per_ohm_m_s": {"300 K": [0.07, 0.7, 6.5, null], "600 K": [0.068, 0.67, 6.3, null], "900 K": [0.065, 0.65, 6.2, null]}, "conductivity_over_relaxation_time_by_axis_1e18_per_ohm_m_s": {"a": {"300 K": [0.075, 0.75, 7.0, null], "600 K": [0.073, 0.72, 6.8, null], "900 K": [0.07, 0.69, 6.6, null]}, "c": {"300 K": [0.061, 0.6, 5.5, null], "600 K": [0.058, 0.58, 5.4, null], "900 K": [0.056, 0.55, 5.2, null]}}, "fermi_level_above_the_conduction_band_bottom_eV": {"300 K": [-0.05, 0.03, 0.19, null], "600 K": [-0.15, -0.02, 0.18, null], "900 K": [-0.27, -0.09, 0.15, null]}, "conductivity_mass_in_electron_masses": {"300 K": [0.4, 0.4, 0.43, null], "600 K": [0.42, 0.42, 0.44, null], "900 K": [0.43, 0.44, 0.46, null]}, "seebeck_mass_in_electron_masses": {"300 K": [0.39, 0.39, 0.4, null], "600 K": [0.4, 0.4, 0.41, null], "900 K": [0.4, 0.4, 0.41, null]}, "highest_power_factor_over_relaxation_time_1e10_W_per_m_K2_s": {"300 K": 2.6, "600 K": 7.1, "900 K": 13}, "doping_at_that_power_factor_per_cm3": {"300 K": 2e+19, "600 K": 6e+19, "900 K": 1e+20}, "seebeck_coefficient_at_that_power_factor_microvolt_per_K": {"300 K": -130, "600 K": -134, "900 K": -136}, "gap_of_these_bands_eV": 3.79}, "ground_state": {"method": "r²SCAN", "program": "dft", "energy_above_hull_meV_per_atom": 13, "magnetic_order": "none"}, "notes_on_the_results": {"notes": ["The bands have a gap of 3.79 eV, against a gap of 3.79 eV without spin–orbit coupling.", "Within 0.3 eV of their bottom, the conduction bands have minima at Γ (one valley).", "A null Seebeck coefficient at one doping is where the Fermi level would lie over 0.5 eV beyond the gap, which wasn't calculated.", "The remaining notes are on the crystal's structure and ground state.", "The crystal lies 13 meV per atom above another structure of this formula, a measured one (COD 9015404) in space group Pnma."], "on_the_method": {"known_error": "In our only tests with gaps over 1 eV in r²SCAN, on three oxides and TiCoSb, whose gaps reach 2.2 eV, it fell short of all 14 measured coefficients, typically by a third."}}, "run_times": {"this_property": ["r²SCAN+SOC single point with band energies, 3 runs (10 atoms, 4×4×4 k-mesh): from 6 s (bands at 15 k-points) to 32 s (bands at 268 k-points) on 16 vCPUs (AMD EPYC), summing to 47 s.", "BoltzTraP2, band interpolation and Boltzmann transport (10 atoms, 12 bands, 299 irreducible k-points): 11 s on 4 vCPUs (AMD EPYC).", "BoltzTraP2, band interpolation and search for valleys (10 atoms, 12 bands, 299 irreducible k-points): 5 s on 4 vCPUs (AMD EPYC).", "Together these used 14 vCPU-minutes."]}}